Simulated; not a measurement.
{"formula": "C3H3AgN2O3S", "space_group": "P2_1/c", "property": "refractive index and optical absorption", "method": {"name": "r²SCAN+rVV10 by independent particles, moved to HSE06's gap, without excitons, local fields, phonons or spin–orbit coupling", "program": "dft", "known_error": "In our tests on 54 crystals with direct gaps over 1.2 eV, it missed the refractive index measured below the gap by 3% on average, while Abbe numbers were about a quarter too high, and absorption near the edge was often only half the measured."}, "notes": ["Local fields would lower the index and the absorption most for light polarised perpendicular to its layers. In our tests on four layered semiconductors, that index less the one within the layers was 0.2 to 0.6 too high, so a large birefringence may be half the real one, and a small one many times too small or of the wrong sign.", "Coordinates of k are in the reciprocal axes of the conventional cell.", "The remaining notes are on the crystal's structure and ground state.", "r²SCAN+rVV10 puts Cu's and Ag's filled d levels too high, so such a compound's gap is typically 0.6 to 1.1 eV too narrow, and can close."], "caution": "The crystal's structure or ground state is in some doubt; see the notes after the results.", "structure": {"cell": {"a": 7.039, "b": 5.471, "c": 14.291, "beta": 90.9}, "sites": [["Ag", "2a", 0, 0, 0], ["Ag", "2b", 0.5, 0, 0], ["C", "4e", 0.1558, 0.0496, 0.2086], ["C", "4e", 0.2527, 0.5907, 0.7759], ["C", "4e", 0.2854, 0.6854, 0.2337], ["O", "4e", 0.175, 0.5691, 0.9531], ["O", "4e", 0.3556, 0.2401, 0.8817], ["O", "4e", 0.5019, 0.6433, 0.9055], ["N", "4e", 0.1299, 0.5807, 0.6308], ["N", "4e", 0.2081, 0.6985, 0.1478], ["H", "4e", 0.1045, 0.2348, 0.2128], ["H", "4e", 0.2182, 0.5787, 0.0934], ["H", "4e", 0.3567, 0.5243, 0.2599], ["S", "4e", 0.3258, -0.005, 0.3886]], "relaxed_in": "r²SCAN+rVV10", "starting_structure": "a measured one from the Crystallography Open Database"}, "values": {"refractive_index_at_long_wavelengths": 1.77, "electronic_permittivity": 3.15, "refractive_index_at_589_nm": 1.8, "refractive_index_at_589_nm_by_polarisation": {"at 21° from a": 1.69, "along b": 1.83, "at 22° from c": 1.88}, "birefringence_at_long_wavelengths": 0.179, "birefringence_at_589_nm": 0.193, "abbe_number": 43, "onset_of_direct_absorption_at_1_per_μm_eV": 5.28, "onset_above_band_gap_eV": 0.34, "onset_of_direct_absorption_at_10_per_μm_eV": 5.55, "direct_absorption_at_589_nm_per_μm": 0, "efficiency_of_an_ideal_solar_cell_0.5_μm_thick_by_direct_absorption_percent": 0.0}, "ground_state": {"method": "r²SCAN+rVV10", "program": "dft", "energy_above_hull_meV_per_atom": 284, "magnetic_order": "none"}, "notes_on_the_results": {"notes": ["Every transition is moved up by 1.42 eV, which makes the least direct gap 5.11 eV, as in HSE06. The band gap in HSE06 is 4.94 eV, and without phonons nothing is absorbed between the two.", "The transition across r²SCAN+rVV10's least direct gap, at the zone-boundary point k = (0.5, 0, 0), is forbidden or nearly so: its Kane energy 2|p|²/m is under 0.01 eV. The first transition at that point whose mean Kane energy is 1 eV or more lies 1.19 eV higher.", "The polarisations' onsets lie close together: their spread, from where one reaches 1 per μm to where all do, is 0.08 eV.", "Up to 12 eV, the mean ε₂, smoothed by 0.1 eV, has peaks of 0.38 at 5.5 eV, 2.8 at 6.4 eV, 3.3 at 7.3 eV and 2.6 at 11.8 eV.", "The mean indices, the absorption, its onsets and the efficiency are from n and k averaged over the three principal polarisations, whose permittivities are the eigenvalues of the complex tensor. The electronic permittivity is the mean of those eigenvalues in the static limit, and so needn't be the mean index squared.", "The onsets share the error of HSE06's gap. In our tests on crystals other than halides to which it gave 4 to 6 eV, HSE06 missed 14 measured band gaps by 0.4 eV on average, nearly always too narrow, and 28 edges of absorption by as much, either way.", "The remaining notes are on the crystal's structure and ground state.", "Its volume ends 6% smaller and its cell's a ends 7% shorter than in the measured structure from which it began. The calculation leaves out thermal and zero-point expansion."]}, "run_times": {"this_property": ["HSE06 single point with band energies (52 atoms, 12 k-points, bands at 6 k-points): 36 s on 16 vCPUs (AMD EPYC).", "r²SCAN+rVV10 single point with independent-particle optics (52 atoms, 32 k-points, 266 bands, k·p interpolation between the k-points): 38 s on 16 vCPUs (AMD EPYC).", "r²SCAN+rVV10 single point with independent-particle optics (52 atoms, 32 k-points, 1 k-point for the optics, 81 empty bands): 30 s on 16 vCPUs (AMD EPYC).", "Together these used 28 vCPU-minutes."]}}